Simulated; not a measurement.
{"formula": "Li2SrSiSe4", "space_group": "I-42m", "property": "relaxed structure and formation energy", "method": {"name": "r²SCAN", "program": "dft", "known_error": "On compounds other than oxides and halides in our tests, it missed measured formation enthalpies by 0.06 eV per atom and volumes by 1.6% on average. Its competing phases and elements may have used any of our builds. Put on one zero, their energies agreed within 0.13 meV per atom in nine of ten, but about one magnetic run in fifty ended in another state."}, "notes": ["A learned potential took the relaxation's first steps, and DFT finished it. No distortion of lower symmetry was looked for, except any that an order of spins or orbitals brings, so the crystal may be unstable against one.", "The hull is built from a list of measured and predicted phases of these elements, in the same method. Most of those were relaxed by a learned potential and then loosely by DFT, which in a few left the potential's cell as it was.", "Our list of phases has no other structure of this formula, so none was compared.", "The gap in r²SCAN is typically 20 to 30% too narrow, by our tests."], "structure": {"cell": {"a": 6.855, "c": 8.077}, "sites": [["Li", "4d", 0, 0.5, 0.25], ["Sr", "2a", 0, 0, 0], ["Si", "2b", 0, 0, 0.5], ["Se", "8i", 0.1929, 0.1929, 0.3394]], "relaxed_in": "r²SCAN", "before_relaxation": {"source": "a calculated one, made by putting other elements into a structure from the Materials Project or the Crystallography Open Database and relaxing it with the learned potential PET-OMat", "space_group": "I-42m", "cell": {"a": 6.883, "c": 8.155}, "sites": [["Li", "4d", 0, 0.5, 0.25], ["Sr", "2a", 0, 0, 0], ["Si", "2b", 0, 0, 0.5], ["Se", "8i", 0.1931, 0.1931, 0.3382]]}}, "values": {"formation_energy_eV_per_atom": -1.391, "energy_above_hull_meV_per_atom": 0, "cohesive_energy_eV_per_atom": 3.86, "band_gap_eV": 2.38, "gap_is_direct": true, "least_direct_gap_eV": 2.38, "density_g_per_cm3": 3.9, "volume_Å3_per_atom": 23.72, "magnetic_order": "none", "dimensions_of_bonding": 3, "is_polar": false, "nearest_neighbours_Å": {"Si–Se": 2.28, "Li–Se": 2.59, "Sr–Se": 3.25}, "neighbours": {"Li": "4 Se at 2.59 Å [LiSe₄, with angles of 94 and 148°]", "Sr": "8 Se (4 at 3.25 and 4 at 3.32 Å) [SrSe₈ triangular dodecahedron]", "Si": "4 Se at 2.28 Å [SiSe₄ tetrahedron]", "Se": "1 Si at 2.28 Å, 2 Li at 2.59 Å and 2 Sr at 3.25 and 3.32 Å"}, "shortest_distances_of_other_pairs_Å": {"Li–Sr": 3.98, "Li–Si": 3.98}, "lowest_mixture_of_other_formulas": [{"formula": "Li4SiSe4", "space_group": "P4_2/nmc", "share_of_atoms": 0.562, "formation_energy_eV_per_atom": -1.18, "structure_is_from": "our own calculations"}, {"formula": "Sr2SiSe4", "space_group": "P2_1", "share_of_atoms": 0.438, "formation_energy_eV_per_atom": -1.612, "structure_is_from": "our own calculations"}], "energy_above_that_mixture_meV_per_atom": -22}, "notes_on_the_results": {"notes": ["Through its 4 Se, Li shares edges with 4 Sr, and corners with 4 Li (Li–Se–Li 139°) and 4 Si. Through its 8 Se, Sr shares edges with 8 Li and 2 Si, and corners with 8 Sr and 4 Si. Through its 4 Se, Si shares edges with 2 Sr, and corners with 8 Li and 4 Sr.", "The formation energy is relative to bcc Li, fcc Sr (ferromagnetic in r²SCAN, unlike the real metal; the moments lower that metal by about 8 meV per Sr atom), diamond Si and trigonal Se.", "The relaxed crystal is itself among the listed phases, one built by analogy with a form of Li₂SrGeSe₄.", "No moments survive from a start with parallel spins.", "The band gap is direct, at the zone-boundary point k = (0, 0, 1). Here k is in the reciprocal axes of the conventional cell."]}, "run_times": {"relaxation_and_ground_state": ["The learned potential PET-MAD, first guess at the structure, which DFT may not use (8 atoms): 14 s on 4 vCPUs (AMD EPYC).", "r²SCAN single point, 2 runs (8 atoms): 6 s (192 k-points) and 9 s (75 k-points, spin-polarised) on 4 vCPUs (Intel Xeon).", "r²SCAN relaxation (8 atoms, 75 k-points, 5 steps): 6 s on 4 vCPUs (AMD EPYC 9R45).", "r²SCAN single point with band energies, 2 runs (8 atoms, 75 k-points): 7 s (bands at 10 k-points) and 48 s (bands at 59 k-points) on 4 vCPUs.", "Together these used 6.0 vCPU-minutes."]}}